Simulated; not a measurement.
{"formula": "Pd4SnSb3", "space_group": "Imm2", "property": "Bader charges", "method": {"name": "r²SCAN, with Bader's analysis of the density", "program": "our DFT code", "known_error": "In our tests on over 100 crystals, our DFT code's and VASP's mean charges of an element differed by 0.01 e in the median, and by about 0.3 e at most, in perchlorates, where our DFT code's match a calculation with all the electrons."}, "notes": ["A Bader charge is not an oxidation state: in a salt it's usually smaller, and in an alloy it also counts how the atoms share the space.", "Our own script averages the atoms' charges, and gives any maximum of the density on a bond between two like atoms of a non-metal or metalloid to those atoms.", "Electrons between the atoms, as in an electride, count as an atom's unless the density has a maximum there.", "The values leave out spin–orbit coupling."], "structure": {"cell": {"a": 4.094, "b": 11.307, "c": 7.063}, "sites": [["Pd", "4d", 0, 0.1246, 0], ["Pd", "4d", 0, 0.375, 0.0054], ["Sn", "2a", 0, 0, 0.3372], ["Sb", "2b", 0, 0.5, 0.3359], ["Sb", "4d", 0, 0.2548, 0.669]], "relaxed_in": "r²SCAN", "starting_structure": "a calculated one, made by putting other elements into a structure from the Materials Project or the Crystallography Open Database and relaxing it with the learned potential PET-OMat"}, "values": {"mean_charges_e": {"Pd": -0.46, "Sn": 0.67, "Sb": 0.39}, "mean_basin_volumes_Å3": {"Pd": 18.7, "Sn": 20.6, "Sb": 22.7}}, "ground_state": {"method": "r²SCAN", "program": "our DFT code", "energy_above_hull_meV_per_atom": 0, "magnetic_order": "none"}, "run_times": {"this_property": ["Our DFT code, r²SCAN single point with Bader charges (8 atoms, 540 k-points): 36 s on 4 vCPUs (AMD EPYC)."]}}